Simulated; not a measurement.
{"formula": "LaFeGa6", "space_group": "P4/mmm", "property": "relaxed structure and formation energy", "method": {"name": "r²SCAN", "program": "dft", "known_error": "On magnetic metals in our tests, it missed measured formation enthalpies by 0.08 eV per atom and volumes by 2% on average. Its competing phases and elements may have used any of our builds. Put on one zero, their energies agreed within 0.13 meV per atom in nine of ten, but about one magnetic run in fifty ended in another state."}, "notes": ["A learned potential took the relaxation's first steps, and DFT finished it. No distortion of lower symmetry was looked for, except any that an order of spins or orbitals brings, so the crystal may be unstable against one.", "The hull is built from a list of measured and predicted phases of these elements, in the same method. Most of those were relaxed by a learned potential and then loosely by DFT, which in a few left the potential's cell as it was.", "In our tests the cohesive energies of 22 transition metals missed by 0.4 eV per atom on average, and a compound carries its elements' errors in proportion.", "The states at the Fermi level are averaged over about 0.1 eV.", "A label such as Ga1 counts that element's sites, in the structure's order.", "The formation energy is relative to double hcp La, ferromagnetic bcc Fe and α-Ga.", "Our list of phases has no other structure of this formula, so none was compared.", "r²SCAN puts the magnetic metals Cr, Fe and Co too low in energy beside many of their compounds, so one that has been made can seem unstable, most of all where that element is among its competing phases. In our tests, the formation energies of CoSb, Co₂P, Zr₂Co, HfCo₂, FeGe, FeSi and Cr₃Si lay about 0.1 to 0.2 eV per atom above measured ones, but those of Pt's alloys with Cr or Fe (CrPt₃, FePt, FePt₃ and Fe₃Pt) lay about as far below.", "r²SCAN can give a metal moments that are too large, or that the real one lacks, and can choose the wrong order."], "values": {"formation_energy_eV_per_atom": -0.377, "energy_above_hull_meV_per_atom": 16, "cohesive_energy_eV_per_atom": 3.58, "band_gap_eV": 0.0, "states_at_fermi_level_per_eV_per_atom": 0.34, "unenhanced_sommerfeld_coefficient_mJ_per_K2_per_mol_of_atoms": 0.8, "density_g_per_cm3": 6.87, "volume_Å3_per_atom": 18.51, "magnetic_order": "antiferromagnetic", "kind_of_order_is_decided_in_this_method": true, "net_moment_μB_per_formula_unit": 0.0, "dimensions_of_bonding": 3, "is_polar": false, "nearest_neighbours_Å": {"Ga–Ga": 2.42, "Fe–Ga": 2.53, "La–Ga": 3.29}, "neighbours": {"La": "16 Ga (8 at 3.29 and 8 at 3.42 Å)", "Fe": "8 Ga at 2.53 Å [cube]", "Ga1": "5 Ga (1 at 2.42 and 4 at 2.60 Å) and 4 La at 3.29 Å", "Ga2": "2 Fe at 2.53 Å, 7 Ga (2 at 2.60, 1 at 2.63 and 4 at 3.05 Å) and 2 La at 3.42 Å"}, "shortest_distances_of_other_pairs_Å": {"La–Fe": 3.97}, "lowest_mixture_of_other_formulas": [{"formula": "La2FeGa10", "space_group": "I4/mmm", "share_of_atoms": 0.812, "formation_energy_eV_per_atom": -0.459, "structure_is_by_analogy": true}, {"formula": "FeGa3", "space_group": "P4_2/mnm", "share_of_atoms": 0.1, "formation_energy_eV_per_atom": -0.103, "structure_is_from": "the Materials Project"}, {"formula": "Fe3Ga4", "space_group": "C2/m", "share_of_atoms": 0.087, "formation_energy_eV_per_atom": -0.113, "structure_is_from": "the Materials Project"}], "energy_above_that_mixture_meV_per_atom": 16}, "structure": {"cell": {"a": 4.32, "c": 7.935}, "sites": [["La", "1a", 0, 0, 0], ["Fe", "1b", 0, 0, 0.5], ["Ga", "2h", 0.5, 0.5, 0.1527], ["Ga", "4i", 0, 0.5, 0.3342]], "relaxed_in": "r²SCAN", "before_relaxation": {"source": "a calculated one from the Open Quantum Materials Database", "space_group": "P4/mmm", "cell": {"a": 4.294, "c": 8.092}, "sites": [["La", "1a", 0, 0, 0], ["Fe", "1b", 0, 0, 0.5], ["Ga", "2h", 0.5, 0.5, 0.1503], ["Ga", "4i", 0, 0.5, 0.3376]]}}, "run_times": {"relaxation_and_ground_state": ["The learned potential PET-OMat, first guess at the structure, which DFT may not use (8 atoms): 10 s on 4 vCPUs (AMD EPYC).", "r²SCAN single point, 11 runs: from 10 s (8 atoms, 64 k-points, spin-polarised) to 47 s (8 atoms, 576 k-points, spin-polarised) on 4 vCPUs, summing to 4.7 min.", "r²SCAN single point, 7 runs (16 atoms, spin-polarised): from 9 s (196 k-points, light settings) to 12 s (288 k-points) on 16 vCPUs (AMD EPYC), summing to 72 s.", "r²SCAN relaxation, 4 runs (spin-polarised): from 10 s (8 atoms, 294 k-points, 2 steps) to 19 s (8 atoms, 294 k-points, 7 steps) on 16 vCPUs (AMD EPYC), summing to 59 s.", "r²SCAN single point with band energies (16 atoms, 288 k-points, bands at 97 k-points, spin-polarised): 28 s on 16 vCPUs (AMD EPYC).", "Together these used 62 vCPU-minutes."]}}